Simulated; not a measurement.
{"formula": "K4Si23", "space_group": "Pm-3n", "property": "relaxed structure and ground state", "method": {"name": "r²SCAN", "program": "dft", "in_general": "The crystal is relaxed with density functional theory in a plane-wave PAW code, using r²SCAN, a meta-GGA functional, with spin. DFT starts from a learned potential's guess (PET-MAD or PET-OMat) where that lies near the starting structure, and from the starting structure too where the guess goes far. A few collinear magnetic orders are tried wherever a moment survives, and the relaxation keeps the starting symmetry unless such an order lowers it. All this is at 0 K, for perfectly ordered crystals, without zero-point energy, spin–orbit coupling, a Hubbard U or long-range dispersion forces."}, "structure": {"cell": {"a": 10.294}, "sites": [["K", "2a", 0, 0, 0], ["K", "6c", 0.25, 0, 0.5], ["Si", "6d", 0.25, 0.5, 0], ["Si", "16i", 0.1849, 0.1849, 0.1849], ["Si", "24k", 0, 0.1186, 0.3066]], "relaxed_in": "r²SCAN", "starting_structure": "a calculated one from the Materials Project", "before_relaxation": {"space_group": "Pm-3n", "cell": {"a": 10.285}, "sites": [["K", "2a", 0, 0, 0], ["K", "6c", 0.25, 0, 0.5], ["Si", "6d", 0.25, 0.5, 0], ["Si", "16i", 0.185, 0.185, 0.185], ["Si", "24k", 0, 0.1184, 0.3066]]}}, "values": {"volume_Å3_per_atom": 20.2, "density_g_per_cm3": 2.44, "formation_energy_eV_per_atom": -0.031, "cohesive_energy_eV_per_atom": 4.13, "band_gap_eV": 0.0, "magnetic_order": "none"}, "notes_on_the_results": {"notes": ["Relaxed K₄Si₂₃: space group Pm-3n, 54 atoms in the primitive cell, 20.20 Å³ per atom, 2.44 g/cm³", "Neighbours: K1 has 20 Si (8 at 3.30 and 12 at 3.38 Å). K2 has 24 Si at 3.48 to 3.97 Å. Si1 has 4 Si at 2.41 Å and 4 K at 3.64 Å. Si2 has 4 Si (1 at 2.32 and 3 at 2.38 Å) and 4 K (1 at 3.30 and 3 at 3.82 Å) [12 more Si at 3.81 to 3.87 Å]. Si3 has 4 Si (2 at 2.38, 1 at 2.41 and 1 at 2.44 Å) and 4 K (1 at 3.38, 2 at 3.48 and 1 at 3.97 Å) [10 more Si at 3.82 to 3.91 Å].", "Formation energy: −0.031 eV per atom, from bcc K (space group Im-3m) and Si (space group Fd-3m).", "Magnetism: no moments survive from a start with parallel spins.", "Band gap (r²SCAN): none, so it is a metal. Its Fermi level lies about 0.7 eV above a gap of about 1.3 eV, with 8 electrons between them for every 54 atoms. The density of states at the Fermi level, averaged over about 0.1 eV, is 0.37 per eV per atom."]}, "run_times": {"this_calculation": ["The learned potential PET-MAD, first guess at the structure, which DFT may not use (54 atoms): 16 s on 4 vCPUs (Intel Xeon).", "r²SCAN single point, 4 runs (54 atoms): from 7 s (32 k-points, light settings) to 14 s (3×3×3 k-mesh, spin-polarised) on 16 vCPUs (AMD EPYC), summing to 44 s.", "r²SCAN relaxation (54 atoms, 54 k-points, 4 steps): 15 s on 16 vCPUs (AMD EPYC).", "r²SCAN single point with band energies, 2 runs (54 atoms, 54 k-points, bands at 19 k-points): 25 to 27 s each on 16 vCPUs (Intel Xeon).", "Together these used 31 vCPU-minutes."]}}